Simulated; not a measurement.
{"property": "XPS core-level shifts at a defect", "host": "silicon", "formula": "Si", "space_group": "Fd-3m", "defect": "Au on a site of Si next to an interstitial H", "symbol": "Au_Si–H_i(-2)", "charge": -2, "series": ["Core-level shifts of Au in silicon", "Core-level shifts of the host's atoms around a guest on a site of Si next to an interstitial H in silicon"], "method": "Every value is calculated by DFT, and not measured, in the plane-wave PAW program VASP 6.6.1. The cell has 216 sites, on a lattice from r²SCAN in our DFT code, with one mean-value k-point, a cutoff of 320 eV and the PAW files Au, H and Si_GW. The start is the lowest state of this charge in an earlier search of many sites, shapes and spins, in r²SCAN and HSE06. Its relaxation is in the meta-GGA r²SCAN, as a closed shell. That state's bonds, charges and core levels are used to choose at most three atoms, within 5.5 Å of the defect. On that structure, r²SCAN, the screened hybrid HSE06 and the GGA PBEsol give each one's binding energy as the difference of two total energies (ΔSCF), without and with a whole core hole. Its electron leaves the cell, the valence electrons relax, and the atoms and the other core electrons are held. The hole has no spin, and there is no spin–orbit coupling. Such an energy holds a constant of the PAW file, so only its shift is given, from a reference in the same supercell. Our own code aligns each cell with the perfect one by its far atoms' core levels, and takes out the potential of a charged defect's images, as Kumagai and Oba's point charges (Phys. Rev. B 89, 195205) in the crystal's calculated static permittivity. The warm-ups start from neutral atoms' density, which in a charged cell draws a harmless warning from VASP's mixer (BRMIX).", "definitions": "A positive shift is to a higher binding energy. It's that between two peaks of one sample, with one Fermi level, in the limit of few defects. A defect that moves the Fermi level also moves all the peaks together, which isn't counted. A charged defect's own potential is counted, with no screening by free carriers or by a nearby defect of the other sign. The initial-state part is from the Kohn–Sham core level in the ground state, and the screening part is the rest, which is negative where the electrons screen the hole better than at the reference. The final state is the one that an SCF with a closed shell reached, and there are no satellites, widths or intensities. Few atoms lie beside a dilute defect, so a shift doesn't show that its peak could be seen. A small v is a vacancy.", "lab_check": "This method missed its lab check, whose mark was a mean miss of 25%. On 36 shifts of a host's atom with one or two known bonds changed, r²SCAN's mean miss was 0.63 eV, or 56% of the measured shifts' mean size (59% in HSE06 and 52% in PBEsol). Of the 34 that were measured at 0.3 eV or more, it gave 33 the right sign and 1 almost no shift, but it gave the smaller shift of Si–H in silicon the wrong sign. All are lines of O, C, Si, Ge or As, so no metal's line was checked, and none was measured at a lone defect in a bulk crystal. They are of the same bond at a surface, at an interface or in a film, where its strain, screening and charge differ. Our shift was too large in 13 of the 14 where our defect was charged (mostly O–H), and too small in 15 of the 22 where it was neutral. On 6 shifts between two forms of a guest, mostly in heavily doped or implanted samples, r²SCAN's mean miss was 2.55 eV (89%), with every sign right. Most of that miss is from two shifts in SiO₂ between forms of opposite charge, which it made about 2.5 times too large.", "known_error": "In our tests in r²SCAN, a cell about twice as large moved 35 shifts at 16 charged defects by a mean 0.02 eV (1.5% of their mean size) and at most 0.08, and 12 shifts at 6 neutral ones by a mean 0.04 eV (6%) and at most 0.15, at a deep defect in silicon. A cutoff of 600 eV with harder PAW files for the light elements moved 20 shifts by a mean 0.01 eV (0.7%). Like atoms' core levels in the perfect cells differ by up to 0.04 eV, and mostly by under 0.01, so a shift of under 0.1 eV means little. Searching 61 defects again, with three times the random moves, found a lower state at 7 of their 183 stable charges (4%).", "notes": ["Of the reference Au_Si(-1): In the search for starts, another spin was too close to this closed shell to tell which is lower.", "H has no core level.", "With one k-point, atoms that should be alike beside a deep defect in silicon can differ in their places and shifts, and the most shifted of them is the one given. ", "Au's PAW file holds its 5s and 5p shells frozen. It wasn't tested, but in our tests on gas molecules such files made W's and Pt's 4f shifts 31 and 4% larger than all-electron ΔSCF's in PySCF.", "In our tests on a few gas molecules, the frozen core of this PAW file for Si made Si 2p shifts about 10% larger than all-electron ΔSCF's in PySCF with bonds to F or Cl, and about 20% with bonds to O."], "lines": [{"line": "Au 4f", "atom": "Au1", "which": "the defect's own Au", "neighbours_in_r²SCAN": "1 H at 1.62 Å and 4 Si at 2.37 to 2.40 Å", "against": "the line of Au_Si(-1) in the same crystal", "note": "With the hole in the reference the far atoms feel only part of the charge that they do of a hole in the perfect crystal (66% in r²SCAN and 55% in PBEsol). So some charge may have fallen towards that hole, or another final state may lie close by, and this shift is less sure.", "shift_eV": {"r²SCAN": 0.02, "HSE06": -0.05, "PBEsol": 0.07}, "agreement_between_methods": "The three methods agree that it's within 0.1 eV of zero. They span 0.12 eV.", "parts_in_r²SCAN_eV": {"initial_state": -0.03, "screening": 0.05}, "alignment_and_images_included_in_r²SCAN_eV": -0.2, "reference_sites_in_r²SCAN": [{"neighbours": "4 Si at 2.38 to 2.39 Å"}]}, {"line": "Si 2p", "atom": "Si5", "which": "the Si whose bonds the defect changes most, or one of several such, which is on or near a site of its own, 2.4 Å from the nearest part of the defect", "neighbours_in_r²SCAN": "3 Si at 2.32 to 2.34 Å and 1 Au at 2.40 Å", "against": "the line of Si in the perfect crystal", "shift_eV": {"r²SCAN": -1.12, "HSE06": -1.15, "PBEsol": -1.02}, "agreement_between_methods": "The three methods agree on the sign. They span 0.13 eV, or 12% of their mean size.", "parts_in_r²SCAN_eV": {"initial_state": -1.01, "screening": -0.11}, "alignment_and_images_included_in_r²SCAN_eV": -0.4, "reference_sites_in_r²SCAN": [{"neighbours": "4 Si at 2.36 Å"}]}], "structure_in_r²SCAN": {"shape": "One Au lies on a 4-fold site of Si, with 1 H at 1.62 Å and 4 Si at 2.37 to 2.40 Å. One H lies between the sites, with 1 Au at 1.62 Å and 6 Si at 2.50 to 2.67 Å. Those two atoms are 1.62 Å apart.", "largest_force_eV_per_Å": 0.02, "triplet_above_the_closed_shell_at_this_structure_and_k_point_eV": 0.54, "nearest_and_most_shifted_atoms": {"columns": "atom, x, y and z (Å from the defect's middle), and initial-state shift (eV; Au 4f and Si 2p) from its own site in the perfect crystal, or for one of the defect's own atoms from its reference", "rows": ["Au1 0.467 -0.482 -0.456 -0.03", "H2 -0.467 0.482 0.456 –", "Si3 1.833 -1.865 -1.819 -0.82", "Si4 -0.850 0.808 -1.991 -1.00", "Si5 2.003 0.805 0.863 -1.01", "Si6 -0.833 -2.026 0.849 -1.00", "Si7 -2.181 2.148 -0.603 -0.63", "Si8 0.616 2.146 2.194 -0.63", "Si9 -2.170 -0.640 2.185 -0.63", "Si10 -0.800 3.462 0.813 -0.47", "Si11 -3.497 0.770 0.812 -0.48", "Si12 -0.798 0.769 3.511 -0.48", "Si13 0.516 2.168 -3.281 -0.68", "Si14 3.294 2.166 -0.501 -0.68", "Si15 -2.197 -3.326 -0.505 -0.68", "Si16 -2.207 -0.550 -3.292 -0.68", "Si17 0.521 -3.327 2.212 -0.68", "Si18 3.305 -0.550 2.221 -0.68"]}, "references": {"Au_Si(-1)": "One Au lies on a 4-fold site of Si, with 4 Si at 2.38 to 2.39 Å."}, "primitive_cell_Å": ["0.0000 2.7221 -2.7221", "-2.7221 -2.7221 0.0000", "0.0000 2.7221 2.7221"], "supercell_matrix": [[-3, -6, -3], [-3, 0, 3], [-3, 0, -3]], "nearest_image_Å": 16.3}, "run_times": ["r²SCAN relaxation in VASP, with core levels and a triplet's single point, 2 runs (216 to 217 atoms): 765 to 964 s each on 16 vCPUs (AMD EPYC, Intel Xeon).", "r²SCAN relaxation of the perfect cell in VASP, with core levels and Bader charges (216 atoms): 466 s on 16 vCPUs (AMD EPYC).", "r²SCAN single point in VASP, and its Bader charges in critic2 (216 atoms): 447 s on 16 vCPUs (Intel Xeon).", "r²SCAN single points without a core hole and with each, in VASP, from a semilocal warm-up, 3 runs (216 to 217 atoms): 488 to 1,007 s each on 16 vCPUs (AMD EPYC, Intel Xeon).", "HSE06 single point without a core hole, in VASP, from a semilocal warm-up, 3 runs (216 to 217 atoms): 1,251 to 1,409 s each on 16 vCPUs (AMD EPYC).", "HSE06 single point with a core hole, in VASP, from a semilocal warm-up, 4 runs (216 to 217 atoms): 870 to 1,170 s each on 16 vCPUs (AMD EPYC).", "PBEsol single points without a core hole and with each, in VASP, from a semilocal warm-up, 3 runs (216 to 217 atoms): 297 to 440 s each on 16 vCPUs (AMD EPYC, Intel Xeon).", "PBEsol single point without a core hole, in VASP, from a semilocal warm-up (216 atoms): 156 s on 16 vCPUs (AMD EPYC)."]}